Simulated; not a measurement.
{"property": "hyperfine couplings of a paramagnetic defect, as ESR and ENDOR would see them", "host": "α-Al₂O₃", "formula": "Al2O3", "defect": "Ga on a site of Al next to Mg on a site of Al", "symbol": "Ga_Al–Mg_Al", "charge": 1, "spin_S": "1", "method": "Every coupling is calculated by DFT, and not measured, in the plane-wave PAW program VASP 6.6.1 (a patched build), with the tensors as in Szász, Hornos, Marsman and Gali (Phys. Rev. B 88, 075202). Each is under its method's name: the screened hybrid HSE06; DD-PBE0, an unscreened hybrid with a share of 1/ε∞ = 0.322 of exact exchange (with ε∞ from r²SCAN in our DFT code); the meta-GGA r²SCAN; or the GGA PBEsol. With less exact exchange a trapped carrier tends to spread further. The cell has 190 sites, on r²SCAN's lattice from our DFT code, with the Γ point alone, a cutoff of 405 eV and the PAW files Al_GW, Ga_d_GW, Mg_pv and O. The starting structure and the spin came from an earlier search over sites, shapes and spins, in r²SCAN and HSE06 in our DFT code. HSE06 relaxed it at that spin, aiming at forces under 0.05 eV/Å. Each method was then made self-consistent at that one structure and spin, from HSE06's orbitals. The contact term includes VASP's perturbative term for the core's polarisation at O, which VASP finds with a GGA's potential in every method. It leaves out the frozen core's polarisation at Al, Ga and Mg. No zero-field splitting is given, since this method can't give one for spins on heavier atoms or on separate anions. The calculation is scalar-relativistic, with no spin–orbit coupling, and so has no g shift and no orbital term. It has no vibrations either. Nuclear spins, moments and abundances are from EasySpin's table, after Stone (IAEA INDC(NDS)-0658 and 0650).", "lab_check": "For nuclei other than transition-metal guests' own, the method passed its check against 73 measured couplings of 45 centres: HSE06's median error in a coupling's size was 7%, with 65 within 30%. DD-PBE0's was 7%, r²SCAN's 10% and PBEsol's 19%. HSE06's median error in 16 measured quadrupole couplings' sizes was 8%, and 58 of 71 centres had the point group of their source's model. Signs weren't checked, and many of the measured values were read from abstracts or from others' tables. Another 8 measured centres have no finished calculation.", "known_error": "In tests in HSE06 on a few centres, the largest coupling of the atom with the most spin changed by up to 7% in a cell twice as large (5 centres, in SiC, AlN, Si₃N₄ and HfO₂), by up to 3% with a higher cutoff and finer grids (9 centres), and by under 1% when relaxed further (10). In the first two of those tests, weaker couplings changed by up to 11% and 6%. All of those were at the Γ point. For five more centres in smaller cells of InGaZnO₄, In₂O₃ and ZnO, three of them at a mean-value point, the higher cutoff and finer grids changed none by over 4%. In narrower gaps the spin reaches further, and the errors are larger: for Se⁺ in Si, in PBEsol, 512 sites on a mesh changed the nearest Si's coupling by about 20%, and a weaker one by over a factor of two. Each PAW file was tested on a few small radicals or free ions, against all-electron X2C in PySCF in the same functional, with the coupling's operator by our own code. Each isotope below has VASP's error in a for the worst test with s-like spin, and for the worst with pure p or d spin, whose a comes from polarisation alone, where there was such a test. Those errors are percentages of the all-electron HSE06 value, and a positive one lies on the side away from zero. With p or d spin, much of r²SCAN's and PBEsol's difference from HSE06 in a is this error in the core's treatment, so b and the atoms' spins compare the functionals more fairly. The field gradients weren't tested in that way. Quadrupole couplings of B, Zn, Ga, Ge and In may be somewhat off. Searching 61 defects again, with three times the random moves, found a lower state at 7 of their 183 stable charges (4%).", "definitions": "Couplings are for H = S·A·I, with the state's whole spin S, and include the sign of the isotope's magnetic moment. The isotropic part a is the contact term. The axial part b is half of the dipolar principal value of largest size, so an axial tensor has a + 2b along its axis and a − b across it. At g = 2, 28.0 MHz splits a line by 1 mT. Vzz is the electric field gradient's principal value of largest size, and η is |Vxx − Vyy|/|Vzz|. In the methods other than HSE06, b and Vzz are from the principal values whose axes lie nearest to HSE06's. An atom's spin is the net spin, in electrons, of all the space that is nearer to it than to any other atom, so a vacancy's is shared among its neighbours. The parts by angular momentum are those within its PAW sphere, which misses much of a diffuse orbital and can take in some of a neighbour's. Places are in Å from the defect's middle. They and the axes are in the Cartesian frame of the primitive cell below. A small v is a vacancy.", "notes": ["The quadrupole coupling of Al may be somewhat too small, through its PAW file."], "structure_in_HSE06": {"in_words": "One Ga lies on a 6-fold site of Al, with 6 O at 1.90 to 2.06 Å. One Mg lies on a 6-fold site of Al, with 6 O at 1.94 to 2.34 Å. Those two atoms are 3.46 Å apart.", "atoms_as_element_x_y_z_spin": ["Ga 0.06 -1.39 -1.03 0.00", "Mg -0.06 1.39 1.03 0.00", "O 1.77 -1.29 -1.86 0.00", "O -0.71 -2.92 -1.85 0.00", "O -0.91 0.06 -1.83 0.01", "O 0.87 -0.18 0.37 0.04", "O 1.05 2.81 0.30 0.01", "O -1.86 1.54 0.28 0.09", "O -1.44 -1.34 0.37 0.00", "O 0.78 -2.71 0.37 0.00", "O -0.70 2.63 2.55 0.00", "O -0.66 0.08 2.56 0.02", "O 1.66 1.38 2.62 0.73", "O -3.97 2.78 0.52 0.66"]}, "spin_on_all_atoms_by_element": {"HSE06": {"Al": -0.04, "Ga": 0.0, "Mg": 0.0, "O": 2.04}, "DD-PBE0": {"Al": -0.04, "Ga": 0.0, "Mg": 0.01, "O": 2.04}, "r²SCAN": {"Al": -0.04, "Ga": 0.0, "Mg": 0.0, "O": 2.04}, "PBEsol": {"Al": -0.01, "Ga": 0.0, "Mg": 0.01, "O": 2.01}}, "isotopes": {"⁶⁹Ga": {"I": "3/2", "γ/2π_MHz/T": 10.248, "Q_barn": 0.171, "natural_abundance_percent": 60.108, "tests_on_radicals": {"with s-like spin": {"all_electron_a_in_HSE06_MHz": 1783, "VASP's_error_percent": {"HSE06": -1, "r²SCAN": -3, "PBEsol": 0}}, "with pure p spin": {"all_electron_a_in_HSE06_MHz": -310, "VASP's_error_percent": {"HSE06": 22, "r²SCAN": 31, "PBEsol": 5}}, "VASP's_error_in_b_in_HSE06_percent": -2}}, "²⁵Mg": {"I": "5/2", "γ/2π_MHz/T": -2.608, "Q_barn": 0.199, "natural_abundance_percent": 10.0, "tests_on_radicals": {"with s-like spin": {"all_electron_a_in_HSE06_MHz": -177, "VASP's_error_percent": {"HSE06": 0, "r²SCAN": -6, "PBEsol": 0}}, "VASP's_error_in_b_in_HSE06_percent": 1}}, "¹⁷O": {"I": "5/2", "γ/2π_MHz/T": -5.774, "Q_barn": -0.0256, "natural_abundance_percent": 0.038, "tests_on_radicals": {"with s-like spin": {"all_electron_a_in_HSE06_MHz": -275, "VASP's_error_percent": {"HSE06": 3, "r²SCAN": 15, "PBEsol": 6}}, "with pure p spin": {"all_electron_a_in_HSE06_MHz": -58.8, "VASP's_error_percent": {"HSE06": 5, "r²SCAN": 69, "PBEsol": 19}}, "VASP's_error_in_b_in_HSE06_percent": 2}}, "²⁷Al": {"I": "5/2", "γ/2π_MHz/T": 11.103, "Q_barn": 0.1466, "natural_abundance_percent": 100.0, "tests_on_radicals": {"with s-like spin": {"all_electron_a_in_HSE06_MHz": 640, "VASP's_error_percent": {"HSE06": -1, "r²SCAN": -5, "PBEsol": 0}}, "with pure p spin": {"all_electron_a_in_HSE06_MHz": -118, "VASP's_error_percent": {"HSE06": 4, "r²SCAN": 11, "PBEsol": -4}}, "VASP's_error_in_b_in_HSE06_percent": 0}}}, "about_the_shells": "No symmetry was imposed on the runs. The approximate point group has those of the crystal's operations that keep the nearby atoms within 0.07 Å (0.2 Å in a flexible network, if its bonds match), and the main spins and their couplings within 15%, in HSE06 or on a mesh if one was run. Spins and tensors are averaged over it, since the supercell and its k-point often have less symmetry than the defect. Where they split like nuclei by more than that, the group found is too low. A shell is the nuclei of one element that lie about as far from the defect's middle and whose principal values match within about 5% of the largest, by symmetry or by chance. Its values are their mean, and its place, neighbours and axis are those of one of them. Only the defect's own atoms, those with the most spin and the most strongly coupled are given, and none that lies nearly as close to the defect's image in the next cell. The values are for one frozen structure, whose spin can be gathered on fewer atoms than ESR finds. A real centre that hops or tunnels between like distortions shows their average, and one on another of the host's sites may differ.", "approximate_point_group": "C1", "shells": [{"nucleus": "⁶⁹Ga", "count": 1, "role": "the defect's own", "place_Å": "0.06 -1.39 -1.03", "from_the_nearest_atom_with_the_most_spin_Å": 4.86, "neighbours": "6 O at 1.90 to 2.06 Å", "spin_on_each_atom": {"HSE06": 0.001, "DD-PBE0": 0.001, "r²SCAN": 0.001, "PBEsol": 0.002}, "spin_in_its_sphere_in_HSE06": {"s": -0.001, "d": 0.002}, "isotropic_a_MHz": {"HSE06": -7.28, "DD-PBE0": -5.19, "r²SCAN": -12.2, "PBEsol": -10.1}, "axial_b_MHz": {"HSE06": 0.54, "DD-PBE0": 0.46, "r²SCAN": 0.79, "PBEsol": 0.96}, "principal_values_in_HSE06_MHz": [-7.92, -7.72, -6.21], "axis_of_b_in_HSE06": "0.27 0.67 0.69", "quadrupole_coupling_eQVzz/h_MHz": {"HSE06": 9.78, "DD-PBE0": 9.98, "r²SCAN": 9.37, "PBEsol": 9.13}, "η_in_HSE06": 0.43}, {"nucleus": "²⁵Mg", "count": 1, "role": "the defect's own", "place_Å": "-0.06 1.39 1.03", "from_the_nearest_atom_with_the_most_spin_Å": 2.34, "neighbours": "6 O at 1.94 to 2.34 Å", "spin_on_each_atom": {"HSE06": 0.004, "DD-PBE0": 0.005, "r²SCAN": 0.004, "PBEsol": 0.005}, "spin_in_its_sphere_in_HSE06": {"s": -0.001, "d": 0.001}, "isotropic_a_MHz": {"HSE06": 1.15, "DD-PBE0": 1.09, "r²SCAN": 1.03, "PBEsol": 0.73}, "axial_b_MHz": {"HSE06": -0.29, "DD-PBE0": -0.3, "r²SCAN": -0.26, "PBEsol": -0.25}, "principal_values_in_HSE06_MHz": [1.47, 1.42, 0.57], "axis_of_b_in_HSE06": "0.79 0.01 0.62", "quadrupole_coupling_eQVzz/h_MHz": {"HSE06": 11.4, "DD-PBE0": 11.6, "r²SCAN": 10.8, "PBEsol": 9.46}, "η_in_HSE06": 0.23}, {"nucleus": "¹⁷O", "count": 1, "role": "the one with the most spin in HSE06", "place_Å": "1.66 1.38 2.62", "neighbours": "3 Al at 1.88 to 2.06 Å and 1 Mg at 2.34 Å", "spin_on_each_atom": {"HSE06": 0.733, "DD-PBE0": 0.789, "r²SCAN": 0.603, "PBEsol": 0.481}, "spin_in_its_sphere_in_HSE06": {"s": 0.012, "p": 0.603}, "isotropic_a_MHz": {"HSE06": -24.7, "DD-PBE0": -28.0, "r²SCAN": -39.5, "PBEsol": -11.7}, "core's_part_of_a_in_HSE06_MHz": 47.9, "axial_b_MHz": {"HSE06": -57.1, "DD-PBE0": -61.0, "r²SCAN": -47.5, "PBEsol": -36.8}, "principal_values_in_HSE06_MHz": [-139, 32.4, 32.3], "axis_of_b_in_HSE06": "0.39 0.45 0.80", "quadrupole_coupling_eQVzz/h_MHz": {"HSE06": -12.4, "DD-PBE0": -13.6, "r²SCAN": -9.69, "PBEsol": -6.88}, "η_in_HSE06": 0.21}, {"nucleus": "¹⁷O", "count": 1, "place_Å": "-3.97 2.78 0.52", "from_the_nearest_atom_with_the_most_spin_Å": 6.17, "neighbours": "3 Al at 1.86 to 2.04 Å", "spin_on_each_atom": {"HSE06": 0.659, "DD-PBE0": 0.715, "r²SCAN": 0.548, "PBEsol": 0.445}, "spin_in_its_sphere_in_HSE06": {"s": 0.01, "p": 0.551}, "isotropic_a_MHz": {"HSE06": -22.4, "DD-PBE0": -25.7, "r²SCAN": -36.0, "PBEsol": -10.8}, "core's_part_of_a_in_HSE06_MHz": 44.1, "axial_b_MHz": {"HSE06": -52.3, "DD-PBE0": -56.4, "r²SCAN": -43.9, "PBEsol": -34.7}, "principal_values_in_HSE06_MHz": [-127, 30.0, 29.8], "axis_of_b_in_HSE06": "-0.58 0.40 0.71", "quadrupole_coupling_eQVzz/h_MHz": {"HSE06": -11.5, "DD-PBE0": -12.6, "r²SCAN": -9.17, "PBEsol": -6.88}, "η_in_HSE06": 0.24}, {"nucleus": "¹⁷O", "count": 1, "place_Å": "-5.43 2.63 2.47", "from_the_nearest_atom_with_the_most_spin_Å": 7.2, "neighbours": "4 Al at 1.88 to 2.05 Å", "spin_on_each_atom": {"HSE06": 0.18, "DD-PBE0": 0.157, "r²SCAN": 0.192, "PBEsol": 0.184}, "spin_in_its_sphere_in_HSE06": {"s": 0.004, "p": 0.158}, "isotropic_a_MHz": {"HSE06": -11.5, "DD-PBE0": -12.5, "r²SCAN": -14.7, "PBEsol": -6.39}, "core's_part_of_a_in_HSE06_MHz": 12.9, "axial_b_MHz": {"HSE06": -15.4, "DD-PBE0": -13.7, "r²SCAN": -16.1, "PBEsol": -14.7}, "principal_values_in_HSE06_MHz": [-42.4, 3.91, 3.89], "axis_of_b_in_HSE06": "-0.62 -0.15 0.77", "quadrupole_coupling_eQVzz/h_MHz": {"HSE06": -1.33, "DD-PBE0": -1.06, "r²SCAN": -1.44, "PBEsol": -1.24}, "η_in_HSE06": 0.9}, {"nucleus": "¹⁷O", "count": 1, "place_Å": "3.14 1.24 4.63", "from_the_nearest_atom_with_the_most_spin_Å": 2.5, "neighbours": "4 Al at 1.87 to 2.01 Å", "spin_on_each_atom": {"HSE06": 0.12, "DD-PBE0": 0.1, "r²SCAN": 0.138, "PBEsol": 0.139}, "spin_in_its_sphere_in_HSE06": {"s": 0.003, "p": 0.107}, "isotropic_a_MHz": {"HSE06": -7.76, "DD-PBE0": -8.22, "r²SCAN": -10.2, "PBEsol": -4.44}, "core's_part_of_a_in_HSE06_MHz": 8.75, "axial_b_MHz": {"HSE06": -10.6, "DD-PBE0": -9.01, "r²SCAN": -11.7, "PBEsol": -11.2}, "principal_values_in_HSE06_MHz": [-28.9, 2.84, 2.74], "axis_of_b_in_HSE06": "0.61 -0.14 0.78", "quadrupole_coupling_eQVzz/h_MHz": {"HSE06": -1.01, "DD-PBE0": -1.06, "r²SCAN": -1.0, "PBEsol": -1.02}, "η_in_HSE06": 0.69}, {"nucleus": "¹⁷O", "count": 1, "place_Å": "-1.86 1.54 0.28", "from_the_nearest_atom_with_the_most_spin_Å": 4.24, "neighbours": "3 Al at 1.83 to 1.92 Å and 1 Mg at 1.96 Å", "spin_on_each_atom": {"HSE06": 0.085, "DD-PBE0": 0.075, "r²SCAN": 0.102, "PBEsol": 0.105}, "spin_in_its_sphere_in_HSE06": {"s": 0.002, "p": 0.076}, "isotropic_a_MHz": {"HSE06": -5.42, "DD-PBE0": -5.92, "r²SCAN": -7.47, "PBEsol": -3.42}, "core's_part_of_a_in_HSE06_MHz": 6.21, "axial_b_MHz": {"HSE06": -7.63, "DD-PBE0": -6.93, "r²SCAN": -8.78, "PBEsol": -8.56}, "principal_values_in_HSE06_MHz": [-20.7, 2.26, 2.17], "axis_of_b_in_HSE06": "0.92 -0.39 -0.07", "quadrupole_coupling_eQVzz/h_MHz": {"HSE06": 1.87, "DD-PBE0": 1.91, "r²SCAN": 1.68, "PBEsol": 1.53}, "η_in_HSE06": 0.94}, {"nucleus": "²⁷Al", "count": 1, "place_Å": "-4.78 1.25 1.23", "from_the_nearest_atom_with_the_most_spin_Å": 6.59, "neighbours": "6 O at 1.82 to 1.99 Å", "spin_on_each_atom": {"HSE06": -0.008, "DD-PBE0": -0.009, "r²SCAN": -0.007, "PBEsol": -0.004}, "spin_in_its_sphere_in_HSE06": {"s": -0.003, "p": -0.005, "d": -0.002}, "isotropic_a_MHz": {"HSE06": -11.6, "DD-PBE0": -12.2, "r²SCAN": -9.74, "PBEsol": -7.65}, "axial_b_MHz": {"HSE06": 0.43, "DD-PBE0": 0.48, "r²SCAN": 0.27, "PBEsol": 0.19}, "principal_values_in_HSE06_MHz": [-12.2, -11.8, -10.7], "axis_of_b_in_HSE06": "0.57 0.69 -0.45", "quadrupole_coupling_eQVzz/h_MHz": {"HSE06": -2.53, "DD-PBE0": -2.56, "r²SCAN": -2.54, "PBEsol": -2.85}, "η_in_HSE06": 0.44}], "agreement_between_methods": {"about": "Each is against HSE06. The overlap is 1 − Σ|s − s′|/Σ(|s| + |s′|) over all atoms, and is 1 where their spins are the same. The counts and the mean are over the shells above that have a principal value of 5 MHz or more in HSE06, and the mean is of the changes' sizes, in the principal value whose axis lies nearest to that of HSE06's largest.", "DD-PBE0": {"overlap_of_the_atoms'_spins": 0.95, "shells_with_the_same_sign_of_a": "7 of 7", "same_strongest_shell": true, "mean_change_in_the_largest_principal_value_percent": 10}, "r²SCAN": {"overlap_of_the_atoms'_spins": 0.88, "shells_with_the_same_sign_of_a": "7 of 7", "same_strongest_shell": true, "mean_change_in_the_largest_principal_value_percent": 20}, "PBEsol": {"overlap_of_the_atoms'_spins": 0.77, "shells_with_the_same_sign_of_a": "7 of 7", "same_strongest_shell": true, "mean_change_in_the_largest_principal_value_percent": 26}}, "host_crystal": {"space_group": "R-3c", "primitive_cell_Å": ["-4.7596 0.0000 0.0000", "2.3798 -4.1219 0.0000", "-2.3798 1.3740 4.3321"], "supercell_matrix": [[-2, -3, -1], [0, 2, -1], [3, 0, -1]], "nearest_image_Å": 12.7}, "run_times": ["a rough start in PBEsol or PBEsol+U, an HSE06 relaxation, and the couplings in HSE06 and then in the three other methods, in VASP (190 atoms): 6,856 s on 16 vCPUs (Intel Xeon)."]}